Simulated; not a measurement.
{"formula": "ScO", "space_group": "R-3m", "property": "electric field gradients and quadrupole couplings", "method": {"name": "r²SCAN", "program": "dft", "known_error": "In our tests on 74 crystals, 83 quadrupole couplings of various elements lay typically 10% from the measured ones, and within 25% four times in five, though small ones can be far off."}, "notes": ["The gradients are for atoms at rest. Vzz is the tensor's principal value of largest size. A coupling is the size of eQVzz/h, for the isotope's tabulated quadrupole moment Q (Stone, IAEA, INDC(NDS)-0833, 2021). A site's number counts its element's sites in the structure's order."], "caution": "Some of these results are doubtful; see the notes after them.", "values": {"sites": {"Sc1": {"Vzz_1e21_V_per_m2": -13.1, "asymmetry": 0.0, "Vzz_axis": "along c (towards a neighbouring O)", "isotope": "45Sc", "quadrupole_coupling_size_MHz": 69.5, "highest_NQR_line_MHz": 14.9}, "Sc2": {"Vzz_1e21_V_per_m2": 3.77, "asymmetry": 0.0, "Vzz_axis": "along c", "isotope": "45Sc", "quadrupole_coupling_size_MHz": 20.0, "highest_NQR_line_MHz": 4.3}, "O": {"Vzz_1e21_V_per_m2": -1.93, "asymmetry": 0.0, "isotope": "17O", "quadrupole_coupling_size_MHz": 1.2, "highest_NQR_line_MHz": 0.359}}}, "structure": {"cell": {"a": 3.291, "c": 18.194}, "sites": [["Sc", "3a", 0, 0, 0], ["Sc", "3b", 0, 0, 0.5], ["O", "6c", 0, 0, 0.1117]], "relaxed_in": "r²SCAN", "starting_structure": "a calculated one from the Alexandria database"}, "ground_state": {"method": "r²SCAN", "program": "dft", "energy_above_hull_meV_per_atom": 100, "magnetic_order": "none"}, "notes_on_the_results": {"notes": ["At O, a coarser mesh of k-points may change the gradient by up to a quarter, or by 0.04 × 10²¹ V/m² where it is small.", "The remaining notes are on the crystal's structure and ground state.", "The ground state's bands, in r²SCAN, touch or overlap only slightly, and that functional can close a real gap."]}, "run_times": {"this_property": ["r²SCAN single point with electric field gradients, 2 runs (4 atoms): 3 s (8,000 k-points) and 7 s (19,652 k-points) on 16 vCPUs (AMD EPYC)."]}}